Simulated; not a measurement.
{"formula": "C15H15N3O5Zn", "space_group": "P-1", "property": "spin–orbit splittings at the band edges", "method": {"name": "r²SCAN with spin–orbit coupling", "program": "dft", "known_error": "In our tests on 11 semiconductors with no atom heavier than tellurium, r²SCAN's split-off energies were typically 5% under the measured ones (in Carrier and Wei, arXiv:cond-mat/0403409), while its gaps are usually too narrow, and its spin splittings have had only one test against measurement (Sakano et al., arXiv:1205.3005)."}, "notes": ["The bands, and so the gap, were made self-consistent with spin–orbit coupling, with no atom moved.", "The crystal has an inversion, which with time reversal keeps every level twofold, so no band's spins are split.", "Coordinates of k are in the reciprocal axes of the conventional cell.", "The remaining notes are on the crystal's structure and ground state.", "The gap in r²SCAN+rVV10 is typically 20 to 30% too narrow, by our tests."], "caution": "The crystal's structure or ground state is in some doubt; see the notes after the results.", "values": {"r²SCAN_gap_without_the_coupling_eV": 3.1, "r²SCAN_gap_with_the_coupling_eV": 3.1, "valence_top_at": "zone-boundary point k = (0.5, 0, 0.5)", "conduction_bottom_at": "zone-boundary point k = (0, 0.5, 0)", "valence_spin_splitting_meV": 0, "valence_spin_splitting_coefficient_α_eV_Å": 0, "conduction_spin_splitting_meV": 0, "conduction_spin_splitting_coefficient_α_eV_Å": 0}, "structure": {"cell": {"a": 7.419, "b": 8.636, "c": 11.591, "alpha": 85.49, "beta": 76.24, "gamma": 84.93}, "sites": [["N", "2i", 0.0109, 0.4918, 0.238], ["N", "2i", 0.2265, 0.7062, 0.4087], ["N", "2i", 0.4382, 0.3732, 0.867], ["H", "2i", 0.0262, 0.8142, 0.0556], ["H", "2i", 0.0451, 0.8979, 0.455], ["H", "2i", 0.1371, 0.2953, 0.7446], ["H", "2i", 0.1706, 0.2853, 0.205], ["H", "2i", 0.128, 0.952, 0.8488], ["H", "2i", 0.1545, 0.0479, 0.2634], ["H", "2i", 0.3196, 1.0198, 0.7429], ["H", "2i", 0.2643, 0.6454, 0.9249], ["H", "2i", 0.2881, 0.0704, 0.5511], ["H", "2i", 0.3601, 0.892, 0.8631], ["H", "2i", 0.4019, 0.4814, 0.8333], ["H", "2i", 0.4056, 0.1116, 0.4031], ["H", "2i", 0.4185, 0.525, 0.3482], ["H", "2i", 0.405, 0.9268, 0.1053], ["H", "2i", 0.4964, 0.169, 0.522], ["Zn", "2i", 0.1223, 0.6072, 0.5851], ["C", "2i", 0.0299, 0.3638, 0.8037], ["C", "2i", 0.0602, 0.6953, 0.0849], ["C", "2i", 0.139, 0.4006, 0.1681], ["C", "2i", 0.1541, 0.8497, 0.3847], ["C", "2i", 0.1926, 0.6005, 0.0121], ["C", "2i", 0.2308, 0.448, 0.0531], ["C", "2i", 0.2165, 0.9318, 0.2775], ["C", "2i", 0.2542, 0.307, 0.4915], ["C", "2i", 0.2679, 0.7833, 0.7266], ["C", "2i", 0.2704, 0.919, 0.8012], ["C", "2i", 0.3616, 0.3292, 0.9828], ["C", "2i", 0.3606, 0.6398, 0.3259], ["C", "2i", 0.3711, 0.1561, 0.4916], ["C", "2i", 0.3555, 0.8645, 0.1896], ["C", "2i", 0.4281, 0.7135, 0.2135], ["O", "2i", 0.1401, 0.3221, 0.4261], ["O", "2i", 0.16, 0.8036, 0.655], ["O", "2i", 0.276, 0.4084, 0.5594], ["O", "2i", 0.3657, 0.6602, 0.7375], ["O", "2i", 0.3931, 0.1999, 0.029]], "relaxed_in": "r²SCAN+rVV10", "starting_structure": "a measured one from the Crystallography Open Database"}, "ground_state": {"method": "r²SCAN+rVV10", "program": "dft", "energy_above_hull_meV_per_atom": 171, "magnetic_order": "none"}, "notes_on_the_results": {"notes": ["Without the coupling, neither edge is a threefold level that lies clear of the other bands, so no split-off energy is given.", "The remaining notes are on the crystal's structure and ground state.", "The crystal's relaxation moved far from the starting structure.", "Its volume ends 7% smaller and its cell's a ends 7% shorter than in the measured structure from which it began. The calculation leaves out thermal and zero-point expansion."]}, "run_times": {"this_property": ["r²SCAN single point, 2 runs (78 atoms): 9 s (18 k-points) and 21 s (60 k-points) on 16 vCPUs (AMD EPYC).", "r²SCAN single point with band energies, 3 runs (78 atoms, 18 k-points): from 17 s (bands at 30 k-points) to 44 s (bands at 96 k-points) on 16 vCPUs (AMD EPYC), summing to 88 s.", "r²SCAN+SOC single point with band energies (78 atoms, 18 k-points, with a search for the band edges over many further k-points): 46 s on 16 vCPUs (AMD EPYC).", "Together these used 44 vCPU-minutes."]}}